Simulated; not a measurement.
{"formula": "Li3TlCl6", "space_group": "R3", "property": "refractive index and optical absorption", "method": {"name": "r²SCAN by independent particles, moved to HSE06's gap, without excitons, local fields, phonons or spin–orbit coupling", "program": "dft", "known_error": "In our tests on 54 crystals with direct gaps over 1.2 eV, it missed the refractive index measured below the gap by 3% on average, while Abbe numbers were about a quarter too high, and absorption near the edge was often only half the measured."}, "notes": ["The onsets share the error of HSE06's gap. In our tests on 150 semiconductors to which it gave 1 to 4 eV, HSE06 missed the measured gap by 0.3 eV on average, and was up to about 1 eV too narrow in ionic ones.", "The remaining notes are on the crystal's structure and ground state.", "The gap of a halide in r²SCAN is typically 25 to 35% too narrow, by our tests."], "values": {"refractive_index_at_long_wavelengths": 1.88, "electronic_permittivity": 3.52, "refractive_index_at_589_nm": 1.94, "birefringence_at_long_wavelengths": 0.006, "birefringence_at_589_nm": 0.004, "abbe_number": 17, "onset_of_direct_absorption_at_1_per_μm_eV": 3.59, "onset_above_band_gap_eV": 0.07, "onset_of_direct_absorption_at_10_per_μm_eV": 3.75, "direct_absorption_at_589_nm_per_μm": 0, "efficiency_of_an_ideal_solar_cell_0.5_μm_thick_by_direct_absorption_percent": 0.9}, "structure": {"cell": {"a": 6.445, "c": 17.718}, "sites": [["Li", "3a", 0, 0, 0], ["Li", "3a", 0, 0, 0.2035], ["Li", "3a", 0, 0, 0.4979], ["Tl", "3a", 0, 0, 0.6916], ["Cl", "9b", 0.0031, 0.3129, 0.097], ["Cl", "9b", 0.008, 0.6886, 0.5956]], "relaxed_in": "r²SCAN", "starting_structure": "a calculated one from the Alexandria database"}, "ground_state": {"method": "r²SCAN", "program": "dft", "energy_above_hull_meV_per_atom": 11, "magnetic_order": "none"}, "notes_on_the_results": {"notes": ["Every transition is moved up by 0.78 eV, which makes the least direct gap 3.59 eV, as in HSE06. The band gap in HSE06 is 3.51 eV, and without phonons nothing is absorbed between the two.", "The transition across r²SCAN's least direct gap, at Γ, is allowed: its Kane energy 2|p|²/m is 1.87 eV, as a mean over polarisations (1.4 across c and 2.9 along c). That is summed over the 3 transitions within about 0.03 eV of the lowest.", "Up to 11 eV, the mean ε₂, smoothed by 0.1 eV, has peaks of 2.6 at 4.3 eV, 3.7 at 6.3 eV and 6.1 at 8.9 eV."]}, "run_times": {"this_property": ["HSE06 single point with band energies (10 atoms, 50 k-points, bands at 3 k-points): 22 s on 16 vCPUs (AMD EPYC).", "r²SCAN single point with independent-particle optics (10 atoms, 98 k-points, 73 bands, k·p interpolation between the k-points): 20 s on 4 vCPUs (Intel Xeon).", "r²SCAN single point with independent-particle optics (10 atoms, 98 k-points, 1 k-point for the optics, 20 empty bands): 8 s on 4 vCPUs (Intel Xeon).", "Together these used 7.7 vCPU-minutes."]}}